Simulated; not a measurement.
{"formula": "GaCrTeO6", "space_group": "P4_2nm", "property": "infrared spectrum", "method": {"name": "r²SCAN+U (U = 1 eV on Cr), from the harmonic vibrations at Γ and the Born charges, with those charges from Berry phases, and with the electronic permittivity in HSE06", "program": "dft", "known_error": "In our tests of r²SCAN on 200 measured infrared and Raman lines of 41 crystals, half of the frequencies were within 1.6% and nine in ten within 7%, soft ones worst, but no intensity was compared with a measurement; none of those tests was on a magnet."}, "notes": ["In our tests HSE06's electronic permittivity was 5% below the measured one in MnO, and 7 to 25% below PBEsol+U's in four oxides.", "By symmetry, the optical modes are 3B1 + 9B2, seen in Raman spectra alone; 8A1 + 14E, seen in both Raman and infrared spectra; and 3A2, seen in neither.", "Only a few kinds of bond are examined in naming a mode's motion, so it may also stretch others.", "The magnetic order has less symmetry than the atoms, and the modes are averaged over its domains, so any splitting that it causes is left out.", "The lines are at their harmonic, transverse frequencies. Stability away from Γ wasn't calculated. Intensities are areas, averaged over directions and for a mole of the formula as it's written. A relative one has the largest as 100, and is null where symmetry forbids the line. Brackets give the direction of the field that is absorbed. Only the main shares of the kinetic energy are given.", "The values leave out spin–orbit coupling.", "The remaining notes are on the crystal's structure and ground state.", "In our tests on oxides, the gap in r²SCAN with a U missed measured ones by 0.5 eV on average, and was about as often too wide as too narrow.", "r²SCAN+U can choose the wrong magnetic order, or give one to a crystal that really has none."], "structure": {"cell": {"a": 4.556, "c": 9.022}, "sites": [["Ga", "2a", 0, 0, 0], ["Cr", "2a", 0, 0, 0.331], ["Te", "2a", 0, 0, 0.6658], ["O", "4c", 0.1925, 0.1925, 0.829], ["O", "4c", 0.1932, 0.1932, 0.5026], ["O", "4c", 0.1992, 0.1992, 0.1644]], "relaxed_in": "r²SCAN+U (U = 1 eV on Cr)", "starting_structure": "a calculated one from the Alexandria database"}, "values": {"infrared_active_lines": 22, "strongest_line_cm-1": 503, "its_intensity_km_per_mol": 2285, "total_intensity_km_per_mol": 7064, "highest_polar_longitudinal_frequency_cm-1": 799, "lines": [{"frequency_cm-1": 128, "symmetry": "E (⊥ c)", "relative_intensity": 0, "raman_active": true, "kinetic_energy": "Te 53%, Ga 35%"}, {"frequency_cm-1": 132, "symmetry": "B1", "relative_intensity": null, "raman_active": true, "kinetic_energy": "O 100%"}, {"frequency_cm-1": 172, "symmetry": "E (⊥ c)", "relative_intensity": 0, "raman_active": true, "kinetic_energy": "Ga 42%, Cr 32%"}, {"frequency_cm-1": 196, "symmetry": "B2", "relative_intensity": null, "raman_active": true, "kinetic_energy": "Te 45%, Ga 35%"}, {"frequency_cm-1": 220, "symmetry": "A2", "relative_intensity": null, "raman_active": false, "kinetic_energy": "O 100%"}, {"frequency_cm-1": 225, "symmetry": "E (⊥ c)", "relative_intensity": 13, "raman_active": true, "kinetic_energy": "Ga 74%"}, {"frequency_cm-1": 272, "symmetry": "B2", "relative_intensity": null, "raman_active": true, "kinetic_energy": "Ga 39%, Te 37%, O 20%"}, {"frequency_cm-1": 272, "symmetry": "A2", "relative_intensity": null, "raman_active": false, "kinetic_energy": "O 100%"}, {"frequency_cm-1": 278, "symmetry": "E (⊥ c)", "relative_intensity": 4, "raman_active": true, "kinetic_energy": "O 68%, Cr 19%"}, {"frequency_cm-1": 294, "symmetry": "E (⊥ c)", "relative_intensity": 0, "raman_active": true, "kinetic_energy": "O 76%"}, {"frequency_cm-1": 309, "symmetry": "A1 (∥ c)", "relative_intensity": 4, "raman_active": true, "kinetic_energy": "Ga 77%, Te 16%"}, {"frequency_cm-1": 310, "symmetry": "E (⊥ c)", "relative_intensity": 25, "raman_active": true, "kinetic_energy": "O 64%, Te 19%"}, {"frequency_cm-1": 329, "symmetry": "B2", "relative_intensity": null, "raman_active": true, "kinetic_energy": "Cr 62%, O 23%"}, {"frequency_cm-1": 330, "symmetry": "E (⊥ c)", "relative_intensity": 3, "raman_active": true, "kinetic_energy": "Cr 47%, O 39%"}, {"frequency_cm-1": 346, "symmetry": "B1", "relative_intensity": null, "raman_active": true, "kinetic_energy": "O 100%"}, {"frequency_cm-1": 354, "symmetry": "E (⊥ c)", "relative_intensity": 27, "raman_active": true, "kinetic_energy": "Cr 37%, O 25%, Te 24%"}, {"frequency_cm-1": 378, "symmetry": "A1 (∥ c)", "relative_intensity": 0, "raman_active": true, "kinetic_energy": "Cr 61%, Te 33%"}, {"frequency_cm-1": 396, "symmetry": "B1", "relative_intensity": null, "raman_active": true, "kinetic_energy": "O 100%"}, {"frequency_cm-1": 415, "symmetry": "A2", "relative_intensity": null, "raman_active": false, "kinetic_energy": "O 100%"}, {"frequency_cm-1": 470, "symmetry": "E (⊥ c)", "relative_intensity": 7, "raman_active": true, "kinetic_energy": "O 93%", "motion": "stretches Ga–O"}, {"frequency_cm-1": 503, "symmetry": "A1 (∥ c)", "relative_intensity": 100, "raman_active": true, "kinetic_energy": "O 68%, Cr 19%"}, {"frequency_cm-1": 523, "symmetry": "E (⊥ c)", "relative_intensity": 0, "raman_active": true, "kinetic_energy": "O 93%"}, {"frequency_cm-1": 549, "symmetry": "E (⊥ c)", "relative_intensity": 20, "raman_active": true, "kinetic_energy": "O 95%"}, {"frequency_cm-1": 557, "symmetry": "B2", "relative_intensity": null, "raman_active": true, "kinetic_energy": "O 94%", "motion": "stretches Ga–O"}, {"frequency_cm-1": 586, "symmetry": "A1 (∥ c)", "relative_intensity": 1, "raman_active": true, "kinetic_energy": "O 98%", "motion": "stretches Ga–O"}, {"frequency_cm-1": 598, "symmetry": "A1 (∥ c)", "relative_intensity": 0, "raman_active": true, "kinetic_energy": "O 100%"}, {"frequency_cm-1": 619, "symmetry": "E (⊥ c)", "relative_intensity": 19, "raman_active": true, "kinetic_energy": "O 96%", "motion": "stretches Te–O"}, {"frequency_cm-1": 622, "symmetry": "E (⊥ c)", "relative_intensity": 4, "raman_active": true, "kinetic_energy": "O 94%", "motion": "stretches Te–O"}, {"frequency_cm-1": 630, "symmetry": "B2", "relative_intensity": null, "raman_active": true, "kinetic_energy": "O 90%", "motion": "stretches Ga–O"}, {"frequency_cm-1": 650, "symmetry": "E (⊥ c)", "relative_intensity": 77, "raman_active": true, "kinetic_energy": "O 91%", "motion": "stretches Te–O"}, {"frequency_cm-1": 669, "symmetry": "B2", "relative_intensity": null, "raman_active": true, "kinetic_energy": "O 80%, Cr 17%"}, {"frequency_cm-1": 671, "symmetry": "A1 (∥ c)", "relative_intensity": 0, "raman_active": true, "kinetic_energy": "O 100%", "motion": "stretches Te–O"}, {"frequency_cm-1": 689, "symmetry": "B2", "relative_intensity": null, "raman_active": true, "kinetic_energy": "O 95%", "motion": "stretches Te–O"}, {"frequency_cm-1": 754, "symmetry": "A1 (∥ c)", "relative_intensity": 0, "raman_active": true, "kinetic_energy": "O 99%", "motion": "stretches Te–O and Ga–O"}, {"frequency_cm-1": 761, "symmetry": "B2", "relative_intensity": null, "raman_active": true, "kinetic_energy": "O 90%", "motion": "stretches Te–O"}, {"frequency_cm-1": 773, "symmetry": "A1 (∥ c)", "relative_intensity": 2, "raman_active": true, "kinetic_energy": "O 99%", "motion": "stretches Te–O"}, {"frequency_cm-1": 792, "symmetry": "B2", "relative_intensity": null, "raman_active": true, "kinetic_energy": "O 99%", "motion": "stretches Te–O"}]}, "ground_state": {"method": "r²SCAN+U", "program": "dft", "energy_above_hull_meV_per_atom": 0, "magnetic_order": "antiferromagnetic"}, "notes_on_the_results": {"notes": ["The Born charges, as means over directions and each element's atoms, are 3.54 for Ga, 3.34 for Cr, 5.47 for Te and −2.06 for O. A line's dipole needn't follow from the mean Born charges, since their principal values run from 2.59 to 3.72 for Cr and from −3.15 to −1.20 for O."]}, "run_times": {"this_property": ["r²SCAN+U finite-difference Γ-point phonons with their ground state (36 atoms, 54 k-points, spin-polarised): 25 min on 16 vCPUs (AMD EPYC).", "r²SCAN+U single point with Berry-phase polarisation, 55 runs (36 atoms, 112 k-points, spin-polarised): 48 s to 1.8 min each on 16 vCPUs, summing to 75 min.", "HSE06 single point (36 atoms, 12 k-points, spin-polarised): 60 s on 16 vCPUs (AMD EPYC).", "HSE06 DFPT permittivity and Born charges with their ground state (36 atoms, 12 k-points, further k-points of its own for the field's response, spin-polarised): 7.7 min on 32 vCPUs (AMD EPYC).", "Together these used 31 vCPU-hours."]}}